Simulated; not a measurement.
{"formula": "Ba2ScInS5", "space_group": "Cmc2_1", "property": "surface energy and band edges", "of": {"face": "(0 1 0)", "termination": "S, with InS at 1.05 Å beneath it as cut"}, "method": {"name": "r²SCAN+rVV10 on a slab, with HSE06 for the band edges that are marked so", "program": "dft", "known_error": "In our tests on ten faces, ionisation energies were on average 0.4 eV off in HSE06 and 0.8 in r²SCAN, and up to 1.1 and 1.7 too low (MgO), and seven faces' affinities 0.3 and 0.4 eV off on average, and up to 0.9 and 1.2; the surface energy is untested."}, "notes": ["The band edges are the crystal's own, and leave out the face's states in the gap.", "The cut isn't flat, but goes round some atoms.", "The cut breaks 11.6 Ba–S (3.13 to 3.49 Å) bonds per nm², for the two new faces together.", "The slab is bare and stoichiometric. A learned potential (PET-OMat) chose its cut and starting positions, from which r²SCAN+rVV10 relaxed it, with its middle held. A reconstruction may have been missed.", "The remaining notes are on the crystal's structure and ground state.", "The gap in r²SCAN+rVV10 is typically 20 to 30% too narrow, by our tests."], "values": {"surface_energy_J_per_m2": 0.59, "ionisation_energy_eV": 6.22, "electron_affinity_eV": 4.05, "ionisation_energy_hse06_eV": 6.56, "electron_affinity_hse06_eV": 3.73, "gap_at_face_eV": 1.47, "filled_surface_states_above_valence_top_eV": 0.7, "tensile_surface_stress_averaged_over_directions_N_per_m": 0.6, "outer_atoms_move_out_from_slab_middle_A": {"S": -0.03}}, "structure": {"cell": {"a": 4.031, "b": 17.85, "c": 12.78}, "sites": [["Ba", "4a", 0, 0.1171, 0], ["Ba", "4a", 0, 0.1361, 0.3744], ["Sc", "4a", 0, 0.2141, 0.6648], ["In", "4a", 0, 0.4469, 0.2399], ["S", "4a", 0, 0.0554, 0.6285], ["S", "4a", 0, 0.2893, 0.0367], ["S", "4a", 0, 0.3112, 0.3048], ["S", "4a", 0, 0.3511, 0.6832], ["S", "4a", 0, 0.4955, 0.9094]], "relaxed_in": "r²SCAN+rVV10", "starting_structure": "a calculated one from the Alexandria database", "slab": {"atoms": 54, "thickness_A": 26.8, "surface_cell": {"a": 4.03, "b": 12.78, "gamma": 90.0}}}, "ground_state": {"method": "r²SCAN+rVV10", "program": "dft", "energy_above_hull_meV_per_atom": 14, "magnetic_order": "none"}, "run_times": {"this_property": ["The learned potential PET-OMat, first guess at the structure, which DFT may not use (18 atoms): 12 s on 4 vCPUs (Intel Xeon).", "The learned potential PET-OMat, screening and relaxations of candidate slabs, 4 runs (at most 128 atoms): from 58 s (1 face) to 6.8 min (14 faces) on 16 vCPUs (AMD EPYC), summing to 12 min.", "r²SCAN+rVV10 relaxation in a fixed cell, 4 runs (cell with vacuum): from 68 s (36 atoms, 8 k-points, 6 steps) to 3.1 min (162 atoms, 2 k-points, 8 steps) on 16 vCPUs (Intel Xeon), summing to 8.2 min.", "r²SCAN+rVV10 single point, 11 runs: from 25 s (36 atoms, 10 k-points, cell with vacuum) to 4.9 min (54 atoms, 56 k-points, cell with vacuum) on 16 vCPUs (Intel Xeon), summing to 20 min.", "r²SCAN+rVV10 single point, 5 runs: from 28 s (36 atoms, 3 k-points, cell with vacuum) to 45 s (18 atoms, 48 k-points) on 4 vCPUs (Intel Xeon), summing to 2.7 min.", "r²SCAN+rVV10 single point with band energies, 2 runs (cell with vacuum): 1.7 min (54 atoms, 10 k-points, bands at 21 k-points) and 14 min (162 atoms, 4 k-points, bands at 12 k-points) on 16 vCPUs (Intel Xeon).", "r²SCAN+rVV10 single point with band energies, 2 runs (18 atoms, bands at 1 k-point): 20 s (20 k-points) and 21 s (24 k-points) on 4 vCPUs (Intel Xeon).", "HSE06 single point with band energies (18 atoms, 24 k-points, bands at 1 k-point): 33 s on 16 vCPUs (Intel Xeon).", "HSE06 single point, 2 runs (cell with vacuum): 68 s (36 atoms, 3 k-points) and 2.3 min (108 atoms, 1 k-point) on 16 vCPUs (Intel Xeon).", "Together these used 16 vCPU-hours.", "These runs were for 4 cuts of its faces together."]}}